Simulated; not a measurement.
{"step": "CH3N(CH2)CH3* → CH3N(CH)CH3* + H*", "face": "Cu(111)", "about": "Part of a network of reactions for the thermal atomic layer deposition of Cu on itself. The slab was cut from the crystal at rev-vdW-DF2's lattice (a = 3.608 Å), and is 6.2 Å thick, with its lowest 50% of atoms held. In rev-vdW-DF2's tests of this slab with Cl, CO and an adatom, a finer k-mesh than the energies' moved an energy of adsorption by up to 0.02 eV (1.4%), a wider cell (where the site was the same) by 0.03 eV (2.2%), and more held layers by 0.04 eV (3.0%), where the percentages are of those energies' mean size.", "method": "Plane-wave PAW DFT in our DFT code. rev-vdW-DF2 made the structures and vibrations, from starts that learned potentials proposed, and r²SCAN+rVV10, optB88-vdW and RPBE are single points on those structures. optB88-vdW is close kin to rev-vdW-DF2, so their agreement shows little, and RPBE has no dispersion, so it binds large fragments too weakly. A star marks what is adsorbed. Each fragment is alone in its cell on a clean face, where a film that grows is crowded and rough. Energies are electronic, with no zero-point energy unless they say so. The slab is Cu64, with its lowest 32 atoms held, in a cell of 0.90 nm² by 25 Å, with a dipole correction. Its k-mesh is 2×2 shifted for structures and 4×4 shifted for energies, which are extrapolated from a Gaussian smearing of 0.2 eV. Each energy had a search for lower electronic states. rev-vdW-DF2's also tested for a magnet, and the other methods have spin only where it found one. Wavenumbers are with the slab held still, so by the reduced mass the stretch of a bond to one of its atoms is too low, by up to about half where that atom is much the lighter. Reactants and products are each at their lowest found, and apart, from runs that aren't among those timed here. Atoms count as bonded within 1.22 times the sum of their covalent radii plus 0.1 Å, and hollows of different stacking aren't told apart.", "search": "The learned potential PET-MAD began 18 scans and 40 guesses with the bonds half made, and refined the lowest, which it also tried at 24 other places. Another learned potential climbed from 32 copies of the lowest tops. DFT tried 4 of the lowest paths, and a lower one may exist. Moves between sites and conformers are taken to be faster than the step. One calculator jumped between all these structures, which is the likely cause of any warning on its trajectory's energy.", "known_errors": ["Against 15 barriers of small molecules on Ru, Rh, Ir and NiAl, derived from measurements (three are those of functionals that match molecular beams, one of them RPBE), the mean absolute error was 0.41 eV (46% of the mean size) in rev-vdW-DF2, 0.50 (55%) in r²SCAN+rVV10, 0.35 (39%) in optB88-vdW and 0.16 (18%) in RPBE. On average rev-vdW-DF2 put the 7 from the gas 0.56 eV (77%) too low, the 5 splittings on the surface 0.29 eV (31%) too low and the 3 recombinations 0.28 eV (22%) too high. In rev-vdW-DF2, 29 differences between them of over 0.2 eV (0.87 on average) were 58% off, and 86% had the right sign. So rev-vdW-DF2 missed our pass mark (0.2 eV and 25%, with differences under 50% off and 85% right in sign). RPBE met it. Trends between faces are barely tested. No measured case had a halogen, a precursor or a large ligand, or was on Mo or a silicide.", "A random 162 steps were searched again on PET-MAD alone, about three times as hard and from another seed. In rev-vdW-DF2 its top was over 0.1 eV lower (about 14% of a typical barrier) in 24, and that much higher in 11. Only 10 of the lower ones were converged saddles that lead to the products, and those were at most 0.5 eV lower.", "As a test of the program alone, VASP made r²SCAN+rVV10 single points on the same structures for 1099 steps of smaller fragments without spin. Its barriers differed from our DFT code's by a mean 0.004 eV (0.6% of their mean size), and by at most 0.03."], "outcome": "The top is a saddle that was converged on DFT's forces, with a negative curvature along its mode. DFT relaxations from its two sides gave the structures before and after it. Those could stop at 0.05 eV/Å, so either may be a shelf and no true minimum.", "top_above_the_reactants_eV": {"rev-vdW-DF2": 1.09, "r²SCAN+rVV10": 1.0, "optB88-vdW": 1.16, "RPBE": 1.09, "range": "0.16 eV, 15% of their mean size (0.16 eV without RPBE)"}, "reaction_energy_eV": {"rev-vdW-DF2": 0.52, "r²SCAN+rVV10": 0.35, "optB88-vdW": 0.61, "RPBE": 0.58, "range": "0.26 eV, 50% of their mean size (0.26 eV without RPBE)", "signs": "agree"}, "rates": {"about": "By transition-state theory, at kT/h over the highest in free energy of the top and the two sides, with no tunnelling, diffusion or count of equivalent paths. Where two fragments meet, a constant is per site, and is to be multiplied by both coverages. The adsorbate's atoms vibrate harmonically on a rigid slab, with imaginary modes and those under 50 cm⁻¹ raised to that, which understates the entropy of what is loosely bound.", "°C": [200, 300, 400], "forward": {"rev-vdW-DF2_zero_point_change_to_the_top_eV": -0.18, "rev-vdW-DF2_prefactor_over_the_top_at_300_°C_per_s": "1.7e+13", "log10_rate_constant_per_s": {"rev-vdW-DF2": [3.4, 5.2, 6.5], "r²SCAN+rVV10": [4.4, 6.0, 7.1], "optB88-vdW": [2.7, 4.6, 5.9], "RPBE": [3.4, 5.2, 6.5], "range": [1.7, 1.4, 1.2], "range_without_RPBE": [1.7, 1.4, 1.2]}}, "backward": {"rev-vdW-DF2_zero_point_change_to_the_top_eV": -0.05, "rev-vdW-DF2_prefactor_over_the_top_at_300_°C_per_s": "9.2e+12", "log10_rate_constant_per_s": {"rev-vdW-DF2": [7.4, 8.5, 9.2], "r²SCAN+rVV10": [6.5, 7.7, 8.5], "optB88-vdW": [7.6, 8.6, 9.3], "RPBE": [8.1, 9.0, 9.6], "range": [1.6, 1.3, 1.1], "range_without_RPBE": [1.1, 0.9, 0.8]}}}, "in_rev-vdW-DF2": {"apart": {"CH3N(CH2)CH3*": "C to 1 Cu", "CH3N(CH)CH3*": "C to 2 Cu", "H*": "H to 3 Cu"}, "along_the_path": {"before": {"eV_against_the_top_on_the_structures_mesh": -1.06, "parting_C1–H3_Å": 1.09, "bonded": "C to 1 Cu"}, "top": {"eV_against_the_top_on_the_structures_mesh": 0.0, "parting_C1–H3_Å": 1.53, "bonded": "C to 1 Cu; H to 1 Cu"}, "after": {"eV_against_the_top_on_the_structures_mesh": -0.58, "parting_C1–H3_Å": 3.32, "bonded": "C to 1 Cu; H to 3 Cu"}}, "at_the_top": {"bonds_to_the_slab_Å": {"C1–Cu(s)": [1.96], "H3–Cu(s)": [1.79]}, "own_bonds_Å": {"C1–N4": 1.35, "N4–C5": 1.45, "N4–C9": 1.46}, "bader_charge_e": -0.13, "bader_charges_e": {"C1": 0.28, "N4": -1.09, "C5": 0.33, "C9": 0.34}, "work_function_eV": {"clean": 5.02, "with_it": 3.67}, "d_band_centre_of_the_bonded_atoms_when_clean_eV": -2.44, "largest_move_of_a_slab_atom_Å": 0.21, "wavenumbers_cm-1": "715i 26 55 66 111 142 177 217 245 338 446 504 614 845 943 992 1023 1071 1109 1123 1161 1325 1368 1383 1412 1415 1431 1439 1473 2855 2901 2939 2972 2990 3012 3046", "structure_Å": "C1 0.00 0.00 2.05; H2 1.06 0.16 2.31; H3 -0.20 1.25 1.20; N4 -0.77 0.05 3.15; C5 -2.21 -0.06 3.06; H6 -2.63 -0.32 4.05; H7 -2.48 -0.84 2.33; H8 -2.66 0.90 2.73; C9 -0.28 0.72 4.35; H10 -0.71 0.26 5.25; H11 0.81 0.65 4.39; H12 -0.56 1.79 4.33; Cu(s) -0.31 -0.54 0.18; Cu(s) 0.99 1.83 0.00"}}, "run_times": ["a search for a fragment's poses with the learned potential PET-MAD (76 atoms): 371 s on 16 vCPUs (AMD EPYC).", "a search for a step's saddles with the learned potential PET-MAD (76 atoms): 624 s on 16 vCPUs (AMD EPYC).", "rev-vdW-DF2 search for a saddle and its ends in our DFT code, with the learned potential PET-MAD choosing the steps, 2 runs (76 atoms): 639 to 895 s each on 16 vCPUs (AMD EPYC).", "rev-vdW-DF2 relaxation of a slab in our DFT code (64 atoms): 33 s on 16 vCPUs (AMD EPYC).", "rev-vdW-DF2 single point on a slab in our DFT code, with a search for lower electronic states, 3 runs (64 to 76 atoms): 22 to 414 s each on 16 vCPUs (AMD EPYC).", "r²SCAN+rVV10 single point on a slab in our DFT code, with a search for lower electronic states, 2 runs (64 to 76 atoms): 210 to 512 s each on 16 vCPUs (AMD EPYC, Intel Xeon).", "optB88-vdW single point on a slab in our DFT code, with a search for lower electronic states, 2 runs (64 to 76 atoms): 61 to 73 s each on 16 vCPUs (AMD EPYC, Intel Xeon).", "RPBE single point on a slab in our DFT code, with a search for lower electronic states, 2 runs (64 to 76 atoms): 47 to 50 s each on 16 vCPUs (AMD EPYC).", "searches for saddles and their ends with a learned potential, and not DFT (76 atoms): 24 s on one shared H100.", "rev-vdW-DF2 force constants of an adsorbate by finite differences in our DFT code, 2 runs (76 atoms): 641 to 642 s each on 16 vCPUs (AMD EPYC)."]}